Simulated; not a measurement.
{"formula": "CH3EuO7S", "space_group": "P4_1", "property": "band gap", "method": {"name": "HSE06, without phonons or spin–orbit coupling", "program": "dft", "known_error": "We have no test on trivalent europium, whose empty 4f level may set the gap, and in our tests on three chalcogenides of divalent europium, whose gaps start from 4f levels, HSE06 was 1 to 1.5 eV narrower than the measured gap."}, "notes": ["HSE06 with spin–orbit coupling isn't set up here for magnets.", "Spin–orbit coupling, which is left out, splits a partly filled f shell, and may change this gap markedly.", "Coordinates of k are in the reciprocal axes of the conventional cell.", "The remaining notes are on the crystal's structure and ground state.", "r²SCAN puts Eu's filled 4f levels too high, which narrows the gap of a compound of divalent Eu or closes it, and its volume can be 5% too small. It also binds trivalent Eu too weakly, by about 0.6 eV for each Eu atom beyond its usual error, in our test against measurement.", "r²SCAN+rVV10 can choose the wrong magnetic order, or give one to a crystal that really has none."], "caution": "The crystal's structure or ground state is in some doubt; see the notes after the results.", "structure": {"cell": {"a": 6.905, "c": 11.47}, "sites": [["Eu", "4a", 0.1213, 0.3785, 0], ["H", "4a", 0.0458, 0.8724, 0.043], ["H", "4a", 0.1789, 0.6074, 0.2224], ["H", "4a", 0.3879, 0.5524, 0.1798], ["C", "4a", 0.1301, 0.8757, 0.9621], ["S", "4a", 0.2251, 0.386, 0.6885], ["O", "4a", 0.037, 0.8223, 0.668], ["O", "4a", 0.0962, 0.385, 0.7905], ["O", "4a", 0.1102, 0.4225, 0.5829], ["O", "4a", 0.1741, 0.7182, 0.9135], ["O", "4a", 0.1986, 0.6798, 0.4229], ["O", "4a", 0.257, 0.5833, 0.1533], ["O", "4a", 0.3748, 0.5403, 0.7019]], "relaxed_in": "r²SCAN+rVV10", "starting_structure": "a measured one from the Crystallography Open Database"}, "values": {"band_gap_eV": 2.83, "gap_type": "direct", "valence_top_at": "X", "conduction_bottom_at": "X", "least_direct_gap_eV": 2.83, "band_gap_with_spin_orbit_eV": null}, "ground_state": {"method": "r²SCAN+rVV10", "program": "dft", "energy_above_hull_meV_per_atom": 43, "band_gap_eV": 0.44, "magnetic_order": "ferromagnetic"}, "notes_on_the_results": {"notes": ["Both edges belong to the majority spin.", "The valence bands are as high at a point near k = (0.33, 0, 0), to within 0.01 eV.", "The conduction bands are as low at M, to within 0.01 eV.", "The remaining notes are on the crystal's structure and ground state.", "Its Eu has a moment of about 6 μB, which marks it as trivalent, or nearly so. The real trivalent ion has no moment in its ground state, since its orbital moment, which is left out here, cancels its spin. r²SCAN+rVV10 also puts its one empty majority-spin 4f level at or just above the Fermi level, which closes any real gap or makes it far too narrow."]}, "run_times": {"this_property": ["HSE06 single point with band energies (52 atoms, 18 k-points, bands at 5 k-points, spin-polarised): 3.0 min on 32 vCPUs (Intel Xeon)."]}}